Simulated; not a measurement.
{"formula": "C20H16N4O16Pr2", "space_group": "P-1", "property": "relaxed structure and formation energy", "method": {"name": "r²SCAN+rVV10", "program": "our DFT code", "known_error": "On molecular and organic crystals with hydrogen in our tests, none with a Hubbard U, it put 14 formation energies 0.1 eV per atom below their measured enthalpies, and made volumes 5% too small, on average. Its competing phases and elements may have used any of our builds. Put on one zero, their energies agreed within 0.13 meV per atom in nine of ten, but about one magnetic run in fifty ended in another state."}, "notes": ["The hull is built from a list of measured and predicted phases of these elements, in the same method. Most of those were relaxed by a learned potential and then loosely by DFT, which in a few left the potential's cell as it was.", "The formation energy leaves out zero-point energy, which matters with so much hydrogen, and in our tests those of compounds rich in N–H bonds lay 0.06 to 0.19 eV per atom below their measured enthalpies.", "An organic compound can lie far above the hull and still keep, since its bonds change only over high barriers.", "The groups are judged by their atoms' distances, and leave out bonds to metals.", "A label such as N1 counts that element's sites, in the structure's order.", "Our list of phases has no other structure of this formula, so none was compared.", "Pr is calculated as trivalent, with its 4f electrons held in the core, so their moment and levels are left out. Its PAW file is pslibrary's, regenerated with an added f projector that was set by agreement with VASP.", "Holding 4f in the core leaves false steps in formation energy from one lanthanide to the next. In our tests against measurement, and relative to La₂O₃, the sesquioxides in plain r²SCAN are bound too weakly by 0.4 eV for each Pr, 0.25 for Nd and 0.1 for Sm, and too strongly by up to 0.1 for Tb to Er and 0.2 for Tm. Gd's and Lu's, with 4f in the valence, are 0.15 and 0.2 too weak on that scale. The steps are smaller in alloys. The energy above the hull mostly cancels these steps. A frozen 4f shell overstates the lanthanides' contraction. In our r²SCAN tests against measured cells, insulators' volumes were typically 2% too large with Pr or Nd and 1 to 2% too small with Dy to Tm, against 0.5% too large with Y, La or Lu. Pr's filled 4f level can really lie above the anions' bands, and narrow the gap greatly. Pr₂O₃'s measured optical gap is 3.9 eV (quoted by Boust et al., arXiv:2110.00400), while in our test HSE06 gave 5.3 with Pr's 4f shell frozen.", "The gap in r²SCAN+rVV10 is usually too narrow, unless a real 4f level lies inside it."], "values": {"formation_energy_eV_per_atom": -0.884, "energy_above_hull_meV_per_atom": 137, "band_gap_eV": 3.56, "gap_is_direct": true, "least_direct_gap_eV": 3.56, "density_g_per_cm3": 2.45, "volume_Å3_per_atom": 9.94, "magnetic_order_without_4f_moments": "none", "covalent_groups_of_non_metals_per_formula_unit": {"C9H4N2O4": 2, "H2O": 4, "C2O4": 1}, "dimensions_of_bonding": 3, "is_polar": false, "nearest_neighbours_Å": {"H–O": 0.96, "N–H": 1.03, "H–C": 1.08, "C–O": 1.25, "N–C": 1.32, "C–C": 1.39, "Pr–O": 2.43}, "neighbours": {"N1": "1 H at 1.03 Å and 2 C at 1.35 and 1.37 Å (C–N–C 107°)", "N2": "2 C at 1.32 and 1.39 Å (105° apart) and 1 Pr at 2.61 Å", "H1, H2 and H8": "1 C at 1.08 Å", "H3": "1 N at 1.03 Å, facing 1 O at 1.70 Å (N–H···O 161°)", "H4 and H5": "1 O at 0.98 Å, facing 1 O at 1.82 to 1.90 Å (O–H···O 165 to 175°)", "H6": "1 O at 0.99 Å, facing 1 O at 1.68 Å (O–H···O 166°)", "H7": "1 O at 0.96 Å, facing 1 O at 2.32 Å (O–H···O 120°)", "Pr": "8 O at 2.43 to 2.61 Å and 1 N at 2.61 Å", "C1 and C6": "1 N at 1.37 to 1.39 Å and 2 C at 1.39 to 1.41 Å", "C2": "1 H at 1.08 Å and 2 N at 1.32 and 1.35 Å (N–C–N 113°)", "C3 and C8": "1 H at 1.08 Å and 2 C at 1.39 to 1.40 Å (C–C–C 118 to 119°)", "C4, C9 and C10": "2 O at 1.25 to 1.29 Å (120 to 126° apart) and 1 C at 1.49 to 1.54 Å", "C5 and C7": "3 C at 1.39 to 1.50 Å", "O1, O2, O6, O7 and O8": "1 C at 1.25 to 1.27 Å and 1 Pr at 2.43 to 2.55 Å", "O3": "2 H at 0.96 and 0.98 Å (103° apart)", "O4": "2 H at 0.98 and 0.99 Å (104° apart) and 1 Pr at 2.53 Å", "O5": "1 C at 1.29 Å and 2 Pr at 2.53 and 2.61 Å"}, "lowest_mixture_of_other_formulas": [{"formula": "NH4HCO3", "space_group": "Pccn", "share_of_atoms": 0.287, "formation_energy_eV_per_atom": -0.965, "structure_is_from": "the Materials Project"}, {"formula": "C", "share_of_atoms": 0.25}, {"formula": "NH4CH2O2N", "space_group": "Ibam", "share_of_atoms": 0.221, "formation_energy_eV_per_atom": -0.731, "structure_is_from": "the Materials Project"}, {"formula": "Pr2(CO3)3", "space_group": "I2_13", "share_of_atoms": 0.161, "formation_energy_eV_per_atom": -2.436, "structure_is_by_analogy": true}, {"formula": "Pr(CO3)(OH)", "space_group": "P2_12_12_1", "share_of_atoms": 0.081, "formation_energy_eV_per_atom": -2.358, "structure_is_by_analogy": true}], "energy_above_that_mixture_meV_per_atom": 137}, "structure": {"cell": {"a": 7.53, "b": 9.056, "c": 9.719, "alpha": 117, "beta": 92.61, "gamma": 99.71}, "sites": [["N", "2i", 0.0842, 0.2254, 0.0045], ["N", "2i", 0.1741, 0.7259, 0.8978], ["H", "2i", 0.0272, 0.2056, 0.2094], ["H", "2i", 0.1601, 0.2706, 0.7372], ["H", "2i", 0.2163, 0.2085, 1.0044], ["H", "2i", 0.2533, 0.2666, 0.4297], ["H", "2i", 0.2611, -0.0553, 0.5617], ["H", "2i", 0.3393, 0.1292, 0.4425], ["H", "2i", 0.4044, 0.1041, 0.6658], ["H", "2i", 0.4246, 0.623, 0.0497], ["Pr", "2i", 0.3803, 0.6592, 0.6779], ["C", "2i", 0.0106, 0.7311, 0.0902], ["C", "2i", 0.0175, 0.7684, 0.8831], ["C", "2i", 0.0328, 0.291, 0.7824], ["C", "2i", 0.0437, 0.6596, 0.4349], ["C", "2i", 0.0948, 0.6612, 0.2882], ["C", "2i", 0.1744, 0.7022, 0.029], ["C", "2i", 0.2628, 0.6333, 0.2292], ["C", "2i", 0.3011, 0.6526, 0.0984], ["C", "2i", 0.3976, 0.5638, 0.287], ["C", "2i", 0.4483, 0.0456, 0.9663], ["O", "2i", 0.1145, 0.4124, 0.5659], ["O", "2i", 0.1573, 0.7468, 0.5582], ["O", "2i", 0.3176, 0.0553, 0.5725], ["O", "2i", 0.3412, 0.1961, 0.3853], ["O", "2i", 0.3582, 0.5069, 0.384], ["O", "2i", 0.3977, 0.9737, 0.8231], ["O", "2i", 0.422, 0.188, 0.0633], ["O", "2i", 0.4538, 0.448, 0.7662]], "relaxed_in": "r²SCAN+rVV10", "before_relaxation": {"source": "a measured one from the Crystallography Open Database", "space_group": "P-1", "cell": {"a": 7.501, "b": 9.435, "c": 9.706, "alpha": 117.24, "beta": 93.26, "gamma": 99.5}, "sites": [["N", "2i", 0.0828, 0.2281, 0.0004], ["N", "2i", 0.1733, 0.7233, 0.9008], ["H", "2i", 0.0166, 0.2076, 0.189], ["H", "2i", 0.1434, 0.2802, 0.7448], ["H", "2i", 0.1873, 0.2013, 0.9901], ["H", "2i", 0.2442, 0.2276, 0.3539], ["H", "2i", 0.2558, 0.0995, 0.6203], ["H", "2i", 0.3508, 0.2256, 0.4744], ["H", "2i", 0.4035, 0.0261, 0.6115], ["H", "2i", 0.4051, 0.6254, 0.0587], ["Pr", "2i", 0.379, 0.66, 0.682], ["C", "2i", 0.0093, 0.7268, 0.0925], ["C", "2i", 0.0192, 0.767, 0.8889], ["C", "2i", 0.0329, 0.2966, 0.7817], ["C", "2i", 0.0402, 0.652, 0.434], ["C", "2i", 0.0922, 0.6551, 0.2876], ["C", "2i", 0.1721, 0.6984, 0.0318], ["C", "2i", 0.259, 0.6272, 0.2296], ["C", "2i", 0.2975, 0.6467, 0.0994], ["C", "2i", 0.3946, 0.5566, 0.2855], ["C", "2i", 0.4455, 0.0407, 0.964], ["O", "2i", 0.12, 0.4179, 0.5697], ["O", "2i", 0.1531, 0.7346, 0.5586], ["O", "2i", 0.3235, 0.0438, 0.5592], ["O", "2i", 0.3376, 0.1983, 0.3773], ["O", "2i", 0.3621, 0.5093, 0.388], ["O", "2i", 0.3911, 0.9647, 0.8211], ["O", "2i", 0.4227, 0.1792, 0.0565], ["O", "2i", 0.4623, 0.4646, 0.7748]]}}, "measured": ["The calculation began from the structure of COD 7210147 (Wang et al., CrystEngComm, 2013, doi:10.1039/c3ce40184g)."], "notes_on_the_results": {"notes": ["DFT reaches this structure both by itself and after a learned potential has taken the relaxation's first steps. No distortion of lower symmetry was looked for, except any that an order of spins or orbitals brings, so the crystal may be unstable against one.", "Through its 1 N and 8 O, Pr shares an edge with 1 Pr. That count leaves out C.", "The formation energy is relative to N₂ molecules, H₂ molecules, double hcp Pr, graphite and O₂ molecules.", "No moments survive from a start with parallel spins.", "The band gap is direct, at Γ."]}, "run_times": {"relaxation_and_ground_state": ["The learned potential PET-OMat, first guess at the structure, which DFT may not use (58 atoms): 26 s on 4 vCPUs (Intel Xeon).", "Our DFT code, r²SCAN+rVV10 single point, 2 runs (58 atoms, 18 k-points, spin-polarised): 19 to 20 s each on 16 vCPUs (AMD EPYC).", "Our DFT code, r²SCAN+rVV10 relaxation, 4 runs (58 atoms): from 24 s (12 k-points, 6 steps) to 52 s (72 k-points, 2 steps) on 16 vCPUs (AMD EPYC), summing to 2.6 min.", "Our DFT code, r²SCAN+rVV10 single point with band energies, 2 runs (58 atoms, 18 k-points): 12 s (bands at 7 k-points) and 38 s (bands at 106 k-points) on 16 vCPUs (AMD EPYC).", "Together these used 67 vCPU-minutes."]}}